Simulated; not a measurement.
{"formula": "MoNi12Cu3", "space_group": "P4/mmm", "property": "electric field gradients and quadrupole couplings", "method": {"name": "r²SCAN", "program": "our DFT code", "known_error": "In our tests on 74 crystals, none a known magnet or with a U, 83 quadrupole couplings lay typically 10% from the measured ones, but small ones can be far off, and in four salts with nearly degenerate d orbitals Fe's Mössbauer splittings were mostly 1.6 to 3 times too large."}, "notes": ["The gradients are for atoms at rest. Vzz is the tensor's principal value of largest size. A coupling is the size of eQVzz/h, for the isotope's tabulated quadrupole moment Q (Stone, IAEA, INDC(NDS)-0833, 2021). A site's number counts its element's sites in the structure's order.", "The gradients are those of the magnetic state, whose order, uneven filling of the orbitals or slight distortion can give a site a gradient or an asymmetry that the structure's symmetry forbids. Where it makes a site's atoms differ, the largest is given. An NQR line leaves out the hyperfine field of that order, which would split it.", "The remaining notes are on the crystal's structure and ground state.", "r²SCAN can give a metal moments that are too large, or that the real one lacks, and can choose the wrong order."], "caution": "Some of these results are doubtful; see the notes after them.", "values": {"sites": {"Mo": {"Vzz_1e21_V_per_m2": 1.03, "asymmetry": 0.0, "isotope": "95Mo", "quadrupole_coupling_size_MHz": 0.545, "highest_NQR_line_MHz": 0.164}, "Ni1": {"Vzz_1e21_V_per_m2": -3.95, "asymmetry": 0.0, "isotope": "61Ni", "quadrupole_coupling_size_MHz": 15.5, "highest_NQR_line_MHz": 7.74}, "Ni2": {"Vzz_1e21_V_per_m2": 1.1, "asymmetry": 0.0, "isotope": "61Ni", "quadrupole_coupling_size_MHz": 4.3, "highest_NQR_line_MHz": 2.15}, "Ni3": {"Vzz_1e21_V_per_m2": 2.43, "asymmetry": 0.0, "isotope": "61Ni", "quadrupole_coupling_size_MHz": 9.53, "highest_NQR_line_MHz": 4.77}, "Ni4": {"Vzz_1e21_V_per_m2": -1.15, "asymmetry": 0.41, "isotope": "61Ni", "quadrupole_coupling_size_MHz": 4.51, "highest_NQR_line_MHz": 2.32}, "Ni5": {"Vzz_1e21_V_per_m2": 1.62, "asymmetry": 0.38, "isotope": "61Ni", "quadrupole_coupling_size_MHz": 6.36, "highest_NQR_line_MHz": 3.26}, "Cu1": {"Vzz_1e21_V_per_m2": 0.0}, "Cu2": {"Vzz_1e21_V_per_m2": 0.35, "asymmetry": 0.0, "Vzz_axis": "along c", "isotope": "63Cu", "quadrupole_coupling_size_MHz": 1.86, "highest_NQR_line_MHz": 0.929}}}, "structure": {"cell": {"a": 3.529, "c": 14.038}, "sites": [["Mo", "1a", 0, 0, 0], ["Ni", "1c", 0.5, 0.5, 0], ["Ni", "1d", 0.5, 0.5, 0.5], ["Ni", "2h", 0.5, 0.5, 0.2531], ["Ni", "4i", 0, 0.5, 0.1278], ["Ni", "4i", 0, 0.5, 0.3766], ["Cu", "1b", 0, 0, 0.5], ["Cu", "2g", 0, 0, 0.2542]], "relaxed_in": "r²SCAN", "starting_structure": "a calculated one from the Alexandria database"}, "ground_state": {"method": "r²SCAN", "program": "our DFT code", "energy_above_hull_meV_per_atom": 44, "magnetic_order": "antiferromagnetic", "kind_of_order_is_decided_in_this_method": false}, "notes_on_the_results": {"notes": ["By Löwdin's projections, Cu2's d orbitals hold 9.76 electrons, and dxy + dx²−y² − (dxz + dyz)/2 − dz² is 0.00, with z along the axis of Vzz. These counts move charge from anions to cations, so they compare only between sites with like neighbours, and to about 0.03 electron. A positive imbalance makes Vzz more positive, but uneven p orbitals, which aren't counted, often outweigh it.", "At Cu1, Vzz is under 0.005 in size, and is counted as zero.", "The gradient at Ni1, Ni2, Ni3, Ni4 and Ni5 is less sure than the known error says. In our repeats of gradients over 0.3 × 10²¹ V/m² that passed our other checks, our DFT code's and VASP's sizes differed by over a quarter at 17 of 48 sites of Ni and 12 of 44 of Ir, against 4% of all others.", "At Mo, Ni1, Ni2, Ni3, Ni4 and Ni5, a coarser mesh of k-points may change the gradient by up to a quarter, or by 0.04 × 10²¹ V/m² where it is small.", "The remaining notes are on the crystal's structure and ground state.", "The magnetic order is undecided, since the lowest states are too close to rank with confidence."]}, "run_times": {"this_property": ["Our DFT code, r²SCAN single point with electric field gradients, 2 runs (32 atoms, spin-polarised): 2.7 min (144 k-points) and 2.8 min (288 k-points) on 16 vCPUs (Intel Xeon).", "Our DFT code, r²SCAN single point (32 atoms, 676 k-points, spin-polarised): 2.5 min on 16 vCPUs (AMD EPYC).", "Together these used 2.1 vCPU-hours."]}}